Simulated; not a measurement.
{"formula": "Ag2ZnSiS4", "space_group": "Pc", "property": "vacancy", "of": {"defect": "Si vacancy", "charge": 0}, "method": {"name": "r²SCAN supercell, relaxed in a fixed cell", "program": "dft", "known_error": "In 25 pure metals the vacancy's energy was 0.3 eV from the measured one on average and up to 1.1 eV off, and five vacancies other than O's in compounds with a gap were 0.2 to 1.1 eV too low; no alloy or metallic compound was checked, and of magnetic compounds only two oxides, whose O vacancies were 0.3 and 0.9 eV too high."}, "notes": ["It is in a supercell of 64 atoms that repeats every 12.1 Å.", "In the compound the chemical potential of Si is at most its element's, and wherever it is lower, the vacancy costs less by as much.", "Only the neutral defect was calculated, though in a crystal with a gap a charged one may cost less.", "The remaining notes are on the crystal's structure and ground state.", "r²SCAN puts Cu's and Ag's filled d levels too high, so such a compound's gap is typically 0.6 to 1.1 eV too narrow, and can close."], "caution": "Some of these results are doubtful; see the notes after them.", "values": {"formation_energy_with_its_atom_put_in_its_element_eV": 4.93, "element_as": "Si (space group Fd-3m)", "change_of_net_moment_muB": 0.0}, "structure": {"cell": {"a": 6.427, "b": 6.553, "c": 10.163, "beta": 128.8}, "sites": [["Ag", "2a", 0, 0.1536, 0], ["Ag", "2a", 0.234, 0.3205, 0.7475], ["Zn", "2a", 0.7418, 0.3142, 0.242], ["Si", "2a", 0.4979, 0.184, 0.4951], ["S", "2a", 0.1529, 0.1994, 0.4816], ["S", "2a", 0.4096, 0.3156, 0.2733], ["S", "2a", 0.6124, 0.1265, 0.0075], ["S", "2a", 0.8166, 0.3406, 0.7188]], "relaxed_in": "r²SCAN", "starting_structure": "a calculated one from the Materials Project"}, "ground_state": {"method": "r²SCAN", "program": "dft", "energy_above_hull_meV_per_atom": 0, "magnetic_order": "none"}, "notes_on_the_results": {"notes": ["With no atom moved, it would take 7.15 eV in a run without spin, and perhaps far less with spin.", "Relaxing moves the nearest atoms: 4 S by between 1.01 Å inwards and 0.17 Å outwards. That counts only the distance from the site, and the whole move is up to 1.59 Å. The distances that shorten by 0.4 Å or more, to under 3.6 Å, are 2 S–S from 3.51 to 2.10 Å, 1 Ag–Ag from 3.67 to 2.92 Å, 2 Ag–Ag from 3.67 to 3.10 Å, 1 Ag–Zn from 3.68 to 2.85 Å, 1 Ag–S from 4.36 to 2.85 Å, 1 Ag–Ag from 3.86 to 3.37 Å and 6 more, which may include new bonds. Further out, 2 Ag and 1 Zn move by 0.7 to 1.3 Å.", "The crystal's gap in r²SCAN is 2.25 eV, and the vacancy leaves 4.0 electrons in it, about 0.4 eV above the valence band. Further filled levels lie up to about 0.2 eV above the valence band.", "A learned potential (PET-OMat) gave DFT its first guess. It also pushed the atoms around this vacancy to look for other minima, and found five low ones. None of those led DFT to a clearly lower form. Six further starting structures for DFT had a new bond or two between the vacancy's anions. One of those gave the lowest form. Also relaxed: the same site from a starting structure with bonded anions, 0.08 eV higher (its largest move is S's 1.76 Å, its shortest new contact is S–S at 2.08 Å and its highest filled level lies about 0.5 eV above the valence band); the same site from a pushed guess, 0.16 eV higher (its largest move is S's 1.95 Å, its shortest new contact is S–S at 2.09 Å and its highest filled level lies about 0.4 eV above the valence band); the same site from another pushed guess, 0.30 eV higher (its largest move is S's 1.73 Å, its shortest new contact is S–S at 2.09 Å and its highest filled level lies about 0.6 eV above the valence band); the same site from the undistorted crystal, 0.38 eV higher; the same site from another pushed guess, 0.52 eV higher; the same site from its first guess, 0.70 eV higher; the same site from a starting structure with bonded anions, 0.76 eV higher; the same site from a starting structure with bonded anions, 0.95 eV higher."]}, "run_times": {"this_property": ["The learned potential PET-OMat, relaxations of a supercell with a vacancy (63 atoms, 1 defect position): 1.9 min on 16 vCPUs (AMD EPYC).", "r²SCAN relaxation in a fixed cell, 19 runs (4 k-points): from 34 s (63 atoms, 7 steps) to 2.0 min (63 atoms, 21 steps) on 16 vCPUs (AMD EPYC), summing to 21 min.", "r²SCAN single point, 37 runs (63 atoms): from 24 s (4 k-points) to 57 s (16 k-points) on 16 vCPUs (AMD EPYC), summing to 20 min.", "r²SCAN single point, 2 runs (16 atoms): 10 s (16 k-points) and 20 s (64 k-points) on 4 vCPUs (AMD EPYC).", "Together these used 11 vCPU-hours.", "Its runs, timed or not, include those on the perfect crystal, but not any shared ones behind its element's energy."]}}